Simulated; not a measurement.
{"series": "SiH(CH3)3* → Si(CH3)3* + H* on Ir(111)", "what_changes": "the layer that covers the face", "about": "These values are gathered from the members' own records, and the series may have further members that aren't given here. A pair of members is compared in the methods that have both. The methods disagree on it if two put it in opposite orders, each by more than any stated margin, and it's otherwise too close to tell if one is within that margin. Signs are counted likewise. A percentage is null where the mean size is within the margin. Agreement between methods doesn't show that they're right.", "quantities": [{"quantity": "the top above the free molecule, in eV", "methods_and_checks": ["Plane-wave PAW DFT. rev-vdW-DF2 made the structures and vibrations, from starts that learned potentials proposed, and r²SCAN+rVV10, optB88-vdW and RPBE are single points on those structures. optB88-vdW is close kin to rev-vdW-DF2, so their agreement shows little. RPBE has no dispersion, so it binds large fragments too weakly, to the slab and to each other. A star marks what is adsorbed. Energies are electronic, with no zero-point energy unless they say so. PET-MAD ran with D3 dispersion. A covered cell keeps its whole layer, and no barrier to getting through that is counted. Against 15 barriers of small molecules on Ru, Rh, Ir and NiAl, derived from measurements (three are those of functionals that match molecular beams, one of them RPBE), the mean absolute error was 0.41 eV (46% of the mean size) in rev-vdW-DF2, 0.50 (55%) in r²SCAN+rVV10, 0.35 (39%) in optB88-vdW and 0.16 (18%) in RPBE. On average rev-vdW-DF2 put the 7 from the gas 0.56 eV (77%) too low, the 5 splittings on the surface 0.29 eV (31%) too low and the 3 recombinations 0.28 eV (22%) too high. In rev-vdW-DF2, 29 differences between them of over 0.2 eV (0.87 on average) were 58% off, and 86% had the right sign. So rev-vdW-DF2 missed our pass mark (0.2 eV and 25%, with differences under 50% off and 85% right in sign). RPBE met it. Trends between faces are barely tested. No measured case had a halogen, a precursor or a large ligand, or was on Mo or a silicide. That check is of clean faces. Among spectators only two values were checked, water's binding among O on Ru and CO's barrier to burning among O on Rh (with 0.44 of a layer, against the measured 0.5), and the mean absolute error was 0.18 eV (20% of the mean size) in rev-vdW-DF2, 0.33 (37%) in r²SCAN+rVV10, 0.18 (21%) in optB88-vdW and 0.27 (30%) in RPBE. These are too few for a pass."], "members": [{"member": "hfac*, 3 in the cell, or 1.9 a nm² (hfac is hexafluoroacetylacetonate, C5HO2F6)", "note": "Its own record lists doubts.", "rev-vdW-DF2": -0.58, "r²SCAN+rVV10": -1.18, "optB88-vdW": -0.66, "RPBE": 1.9}, {"member": "acac*, 5 in the cell, or 3.1 a nm² (acac is acetylacetonate, C5H7O2)", "note": "Its own record lists doubts. ", "r²SCAN+rVV10": 0.37, "optB88-vdW": 0.77, "RPBE": 3.44}, {"member": "CH3*, 8 in the cell, or 7.8 a nm²", "note": "Its own record lists doubts. ", "rev-vdW-DF2": 1.18, "r²SCAN+rVV10": 0.86, "optB88-vdW": 1.22, "RPBE": 3.15}, {"member": "Cl*, 8 in the cell, or 7.8 a nm²", "note": "Its own record lists doubts.", "rev-vdW-DF2": 0.05, "r²SCAN+rVV10": -0.11, "optB88-vdW": -0.03, "RPBE": 1.78}, {"member": "Si*, 8 in the cell, or 7.8 a nm²", "note": "Its own record lists doubts.", "rev-vdW-DF2": -0.11, "r²SCAN+rVV10": -0.26, "optB88-vdW": -0.13, "RPBE": 0.58}, {"member": "F*, 12 in the cell, or 11.6 a nm²", "note": "Its own record lists doubts.", "rev-vdW-DF2": -2.15, "r²SCAN+rVV10": -2.78, "optB88-vdW": -2.02, "RPBE": 0.02}]}]}